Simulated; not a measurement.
{"formula": "NaMgAs", "space_group": "P4/nmm", "property": "dielectric response", "method": {"name": "r²SCAN perturbation theory, at 0 K", "program": "dft", "known_error": "In our tests against measurements, in r²SCAN, electronic permittivities of main-group and closed-shell compounds were typically 4% too high (65 crystals), and static ones under 20 were 4% off (85, mostly measured at room temperature)."}, "notes": ["The indices and the reflectance, at normal incidence, hold well below the gap and above the vibrations, and the polarisability is by Clausius and Mossotti's relation. A single permittivity is a mean over directions, and the single index and the reflectance follow from the mean electronic permittivity. The principal indices are listed lowest first, and the birefringence is their spread.", "Tensors have x along a and y in the plane of a and b, and a Born tensor is that of the atom at its site's listed position, with a row for each direction of the field.", "The listed frequencies are harmonic, at Γ and transverse, with each degenerate set given once. Stability away from Γ wasn't calculated.", "The remaining notes are on the crystal's structure and ground state.", "The gap in r²SCAN is typically 20 to 30% too narrow, by our tests."], "caution": "Some of these results are doubtful; see the notes after them.", "structure": {"origin_choice": 2, "cell": {"a": 4.393, "c": 7.111}, "sites": [["Na", "2c", 0.25, 0.25, 0.3674], ["Mg", "2a", 0.75, 0.25, 0], ["As", "2c", 0.25, 0.25, 0.7843]], "relaxed_in": "r²SCAN", "starting_structure": "a measured one from the Crystallography Open Database"}, "values": {"static_permittivity": 15.9, "electronic_permittivity": 6.67, "ionic_permittivity": 9.28, "refractive_index": 2.58, "principal_refractive_indices": [2.409, 2.664, 2.664], "birefringence": 0.256, "reflectance_below_the_gap": 0.195, "electronic_polarisability_Å3_per_formula_unit": 10.7, "static_permittivity_tensor": [[19.1, 0, 0], [0, 19.1, 0], [0, 0, 9.64]], "electronic_permittivity_tensor": [[7.1, 0, 0], [0, 7.1, 0], [0, 0, 5.8]], "born_charges_e": [{"site": "Na", "mean": 1.27, "tensor": [[1.17, 0, 0], [0, 1.17, 0], [0, 0, 1.47]]}, {"site": "Mg", "mean": 1.36, "tensor": [[1.74, 0, 0], [0, 1.74, 0], [0, 0, 0.59]]}, {"site": "As", "mean": -2.63, "tensor": [[-2.92, 0, 0], [0, -2.92, 0], [0, 0, -2.06]]}], "infrared_active_frequencies_cm-1": [81, 168, 235, 316], "permittivity_that_each_adds": [6.15, 1.23, 1.85, 0.04], "other_optical_frequencies_cm-1": [113, 129, 161, 182, 213, 301], "highest_polar_longitudinal_frequency_cm-1": 320}, "ground_state": {"method": "r²SCAN", "program": "dft", "energy_above_hull_meV_per_atom": 0, "magnetic_order": "none"}, "notes_on_the_results": {"notes": ["The k-mesh may be coarse for the vibrations. It wasn't refined further, since a small error in their forces would change the static permittivity by under 4%.", "Of the 9.28 that the ions add to the mean permittivity, 6.15 comes from the vibration at 81 cm⁻¹ (kinetic energy 81% Na and 16% As), 1.85 from that at 235 cm⁻¹ (77% Mg and 23% As) and 1.23 from that at 168 cm⁻¹ (77% Na and 23% As). The polar vibrations' mean frequency, weighted by what each adds and taken over inverse squares, is 96 cm⁻¹.", "The lowest optical vibration's kinetic energy is 81% Na and 16% As, and the highest one's 80% Mg and 15% As.", "The structure's symmetry forbids piezoelectricity."]}, "run_times": {"this_property": ["r²SCAN DFPT Γ-point phonons, permittivity and Born charges with their ground state (6 atoms, 100 k-points, 600-point k-mesh for the density and further k-points of its own for the field's response): 73 s on 4 vCPUs (AMD EPYC)."]}}